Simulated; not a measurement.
{"material": "AlN with Hf on 4.17% of the cation sites and C on 4.17% of the anion sites, stress-free", "series": ["AlN with 2 X on cation sites and 2 C on anion sites, in a cell of 48 formula units, stress-free: the element X changes", "AlN with n Hf on cation sites and n C on anion sites, in a cell of 48 formula units, stress-free: the number n changes", "Wurtzites with 2 Hf on cation sites and 2 C on anion sites, in a cell of 48 formula units, stress-free: the host changes"], "method": "Plane-wave PAW DFT in our DFT code, with static nuclei, in a neutral periodic cell of 48 formula units, Al46Hf2C2N46. Structures were searched with the learned potential PET-MAD, which also proposed the steps, and relaxed on r²SCAN+rVV10's forces at the k-point (¼, ¼, ¼). Values in r²SCAN, PBEsol and LDA are each relaxed again in that functional, on its own lattice, and HSE06's are single points on the r²SCAN+rVV10 structures. Energies, gaps and charges are taken on four k-points that include Γ, after a search for lower electronic states, which also tries spin in the main method, and in the others if the gap is narrow. A gap is between the last filled and the first empty level there, a defect's included. The smooth cutoff is centred at 570 eV, or 510 eV in HSE06. The cell's size and c/a are free, and it keeps its hexagonal or cubic shape. The cations are in one fixed quasi-random arrangement. Coordinations are Hoppe's effective ones, with their weighted bond lengths. PET-MAD tried each compensating vacancy or guest anion on each site in turn, separately in each stress-free phase. The layered structure is the wurtzite's own cell, relaxed with each column's mean buckling held at zero, so it needn't be a minimum. Rock salt and zinc blende have a quasi-random arrangement of their own. Two cells' levels are lined up by the mean electrostatic potential at their N atoms. There is no vibrational, surface or interface energy.", "known_errors": ["The checks against measurements give mean differences, for r²SCAN+rVV10 unless another method is named. Our marks were set beforehand. A value's is in brackets, and changes between compositions or stresses have to be within 50% of their size, with 80% going the right way.", "The lattice constant a, against AlScN and GaScN films: 0.8% off on 13 values (mark 1%); the changes are 31% off; 9 of 9 go the right way. This met our marks.", "The ratio c/a, against AlScN, AlBN, GaScN and ZnMgO films: 0.9% off on 20 values (mark 1.5%); the changes are 33% off; 12 of 12 go the right way. This met our marks.", "The HSE06 gap, against AlScN, AlBN, AlYN and ZnMgO films: 12% off on 13 values (mark 10%); the changes are 39% off; 7 of 8 go the right way. This missed our marks.", "The dopant's share past which rock salt is lower than wurtzite, against where it first appears in films: 33% off on 4 values (mark 25%). This missed our marks. It's 49% against 35 to 40% in AlScN, 37% against 58% in ZnMgO, and 19% against 30% in AlCrN.", "Other dopants weren't checked, nor the effects of vacancies or strain.", "VASP's r²SCAN+rVV10 differs by 1% on 7 energies (of 339 meV per formula unit on average).", "In undoped crystals, on 33 energies (of 350 meV per formula unit on average), the differences from the RPA are 3% for r²SCAN+rVV10, 5% for r²SCAN, 9% for PBEsol, 6% for LDA and 4% for HSE06.", "A doped cell's stress-free phases are searched twice, the second time harder. So a lower form may remain.", "Another quasi-random arrangement of the dopants changed 36 energies between phases by 5% on average, and 27 meV per formula unit at most."], "energy_over_the_wurtzite_phase_meV_per_formula_unit": {"layered hexagonal (held flat)": {"r²SCAN+rVV10": 198.7, "r²SCAN": 208.2, "PBEsol": 164.9, "LDA": 162.0, "HSE06": 197.5, "methods_agree_on_the_sign": "yes"}, "rock salt": {"r²SCAN+rVV10": 301.9, "r²SCAN": 343.5, "PBEsol": 207.2, "LDA": 194.9, "HSE06": 293.2, "methods_agree_on_the_sign": "yes"}, "zinc blende": {"r²SCAN+rVV10": 58.4, "r²SCAN": 58.4, "PBEsol": 54.2, "LDA": 54.6, "HSE06": 65.0, "methods_agree_on_the_sign": "yes"}}, "lowest_of_these": {"r²SCAN+rVV10": "wurtzite", "r²SCAN": "wurtzite", "PBEsol": "wurtzite", "LDA": "wurtzite", "HSE06": "wurtzite"}, "changes": {"from": "AlN, stress-free", "the layered hexagonal (held flat) phase's energy over the wurtzite phase's, in meV per formula unit": {"r²SCAN+rVV10": -18.7, "r²SCAN": -19.2, "PBEsol": -19.8, "LDA": -19.2, "HSE06": -18.4, "methods_agree_on_the_sign": "yes"}, "the rock salt phase's energy over the wurtzite phase's, in meV per formula unit": {"r²SCAN+rVV10": 1.0, "r²SCAN": 1.3, "PBEsol": -1.5, "LDA": 0.9, "HSE06": 2.8, "methods_agree_on_the_sign": "too close to tell"}, "the zinc blende phase's energy over the wurtzite phase's, in meV per formula unit": {"r²SCAN+rVV10": 10.5, "r²SCAN": 10.1, "PBEsol": 9.7, "LDA": 9.5, "HSE06": 12.7, "methods_agree_on_the_sign": "yes"}, "the wurtzite phase's gap, in eV": {"r²SCAN+rVV10": -0.86, "r²SCAN": -0.85, "PBEsol": -0.6, "LDA": -0.92, "HSE06": -0.85, "methods_agree_on_the_sign": "yes"}, "the wurtzite phase's last filled and first empty levels, in eV": {"HSE06": [0.61, -0.24]}}, "phases": {"wurtzite": {"search": "PET-MAD relaxed 171 starts, of which 171 kept this phase, and r²SCAN+rVV10 refined 14.", "r²SCAN+rVV10": {"a_A": 3.139, "c_A": 4.96, "c_over_a": 1.58, "mean_u": 0.3863, "least_and_most_buckling_of_a_column_A": [0.4, 0.59], "volume_per_cation_site_A3": 21.17, "by_element": {"Al": {"coordination": 4.0, "bond_A": 1.897, "bader_charge_e": 2.5}, "Hf": {"coordination": 4.1, "bond_A": 2.07, "bader_charge_e": 2.36}, "N": {"coordination": 4.0, "bond_A": 1.899, "bader_charge_e": -2.47}, "C": {"coordination": 4.0, "bond_A": 1.946, "bader_charge_e": -3.03}}}, "r²SCAN": {"a_A": 3.143, "c_A": 4.967}, "PBEsol": {"a_A": 3.148, "c_A": 4.965}, "LDA": {"a_A": 3.124, "c_A": 4.926}, "gap_eV": {"r²SCAN+rVV10": 4.03, "r²SCAN": 4.05, "PBEsol": 3.51, "LDA": 3.5, "HSE06": 4.78}, "lowest_sites_found": [{"what": "C", "bonded_sites": ["Al", "Al", "Al", "Al"], "nearest_dopant_A": 3.1}, {"what": "C", "bonded_sites": ["Al", "Al", "Al", "Al"], "nearest_dopant_A": 3.1}]}, "layered hexagonal (held flat)": {"r²SCAN+rVV10": {"a_A": 3.312, "c_A": 4.188, "c_over_a": 1.265, "mean_u": 0.5, "least_and_most_buckling_of_a_column_A": [0.0, 0.0], "volume_per_cation_site_A3": 19.89, "by_element": {"Al": {"coordination": 4.6, "bond_A": 1.952, "bader_charge_e": 2.52}, "Hf": {"coordination": 4.9, "bond_A": 2.087, "bader_charge_e": 2.31}, "N": {"coordination": 4.6, "bond_A": 1.955, "bader_charge_e": -2.5}, "C": {"coordination": 4.8, "bond_A": 1.982, "bader_charge_e": -2.94}}}, "r²SCAN": {"a_A": 3.315, "c_A": 4.195}, "PBEsol": {"a_A": 3.323, "c_A": 4.192}, "LDA": {"a_A": 3.298, "c_A": 4.152}, "gap_eV": {"r²SCAN+rVV10": 3.71, "r²SCAN": 3.73, "PBEsol": 3.05, "LDA": 3.22, "HSE06": 4.42}, "last_filled_and_first_empty_levels'_shifts_from_the_wurtzite_phase_eV": {"HSE06": [0.83, 0.46]}}, "rock salt": {"search": "PET-MAD relaxed 171 starts, of which 171 kept this phase, and r²SCAN+rVV10 refined 11.", "r²SCAN+rVV10": {"a_A": 4.075, "volume_per_cation_site_A3": 16.92, "by_element": {"Al": {"coordination": 6.0, "bond_A": 2.031, "bader_charge_e": 2.54}, "Hf": {"coordination": 5.9, "bond_A": 2.13, "bader_charge_e": 2.34}, "N": {"coordination": 5.9, "bond_A": 2.034, "bader_charge_e": -2.51}, "C": {"coordination": 5.9, "bond_A": 2.042, "bader_charge_e": -2.93}}}, "r²SCAN": {"a_A": 4.08}, "PBEsol": {"a_A": 4.085}, "LDA": {"a_A": 4.05}, "gap_eV": {"r²SCAN+rVV10": 3.58, "r²SCAN": 3.6, "PBEsol": 3.0, "LDA": 2.96, "HSE06": 4.33}, "last_filled_and_first_empty_levels'_shifts_from_the_wurtzite_phase_eV": {"HSE06": [0.68, 0.23]}, "lowest_sites_found": [{"what": "C", "bonded_sites": ["Al", "Al", "Al", "Al", "Al", "Hf"], "nearest_dopant_A": 2.0}, {"what": "C", "bonded_sites": ["Al", "Al", "Al", "Al", "Al", "Hf"], "nearest_dopant_A": 2.0}]}, "zinc blende": {"search": "PET-MAD relaxed 171 starts, of which 171 kept this phase, and r²SCAN+rVV10 refined 13.", "r²SCAN+rVV10": {"a_A": 4.398, "volume_per_cation_site_A3": 21.26, "by_element": {"Al": {"coordination": 4.0, "bond_A": 1.899, "bader_charge_e": 2.49}, "Hf": {"coordination": 4.0, "bond_A": 2.044, "bader_charge_e": 2.18}, "C": {"coordination": 3.9, "bond_A": 1.954, "bader_charge_e": -2.67}, "N": {"coordination": 4.0, "bond_A": 1.901, "bader_charge_e": -2.47}}}, "r²SCAN": {"a_A": 4.403}, "PBEsol": {"a_A": 4.408}, "LDA": {"a_A": 4.373}, "gap_eV": {"r²SCAN+rVV10": 3.07, "r²SCAN": 3.11, "PBEsol": 2.5, "LDA": 2.53, "HSE06": 3.64}, "last_filled_and_first_empty_levels'_shifts_from_the_wurtzite_phase_eV": {"HSE06": [0.05, -1.09]}, "lowest_sites_found": [{"what": "C", "bonded_sites": ["Al", "Al", "Al", "Hf"], "nearest_dopant_A": 1.9}, {"what": "C", "bonded_sites": ["Al", "Al", "Al", "Hf"], "nearest_dopant_A": 1.9}]}}, "r²SCAN+rVV10_structure_of_the_wurtzite_phase": {"cell_A": [[9.418, 0.0, 0.0], [0.0, 10.875, 0.0], [0.0, 0.0, 9.92]], "fractional_positions": {"Al": "0.0015 0.0018 0.9999; 0.1663 0.2521 0.9999; 0.0033 0.1666 0.2505; 0.1651 0.4200 0.2502; 0.9951 0.0000 0.5036; 0.1632 0.2573 0.5031; 0.0002 0.1671 0.7514; 0.1666 0.4179 0.7524; 0.9986 0.5004 0.9996; 0.1668 0.7494 0.9998; 0.0039 0.6653 0.2528; 0.1582 0.9122 0.2469; 0.9978 0.4994 0.5023; 0.1625 0.7445 0.5037; 0.9995 0.6663 0.7508; 0.1669 0.9165 0.7517; 0.3316 0.0019 0.0107; 0.4989 0.2482 0.9999; 0.3309 0.1765 0.2479; 0.4977 0.4125 0.2523; 0.5034 0.2558 0.5032; 0.3328 0.1671 0.7511; 0.4997 0.4168 0.7509; 0.3343 0.5006 0.0004; 0.4926 0.7537 0.9962; 0.3281 0.6675 0.2523; 0.5043 0.9181 0.2481; 0.3331 0.5006 0.5012; 0.5046 0.7442 0.5031; 0.3331 0.6662 0.7507; 0.4993 0.9171 0.7506; 0.6670 0.9991 0.9990; 0.8347 0.2472 0.0014; 0.6656 0.1654 0.2493; 0.8367 0.4089 0.2521; 0.6715 0.0000 0.5034; 0.8334 0.2482 0.5011; 0.6669 0.1666 0.7521; 0.8337 0.4152 0.7508; 0.6671 0.4902 0.9966; 0.8421 0.7548 0.9971; 0.8373 0.9226 0.2521; 0.6690 0.4995 0.5020; 0.8330 0.7499 0.5012; 0.6677 0.6661 0.7616; 0.8337 0.9168 0.7511", "Hf": "0.3319 0.0011 0.4713; 0.6688 0.6646 0.2205", "N": "0.9991 0.0030 0.1909; 0.1637 0.2564 0.1913; 0.0021 0.1663 0.4434; 0.1646 0.4212 0.4422; 0.0004 0.0006 0.6936; 0.1660 0.2516 0.6937; 0.0015 0.1672 0.9421; 0.1667 0.4184 0.9433; 0.9967 0.5005 0.1924; 0.1648 0.7463 0.1913; 0.9974 0.6637 0.4438; 0.1478 0.9063 0.4411; 0.9995 0.4996 0.6932; 0.1664 0.7496 0.6933; 0.0034 0.6663 0.9408; 0.1672 0.9167 0.9435; 0.5006 0.2503 0.1913; 0.3328 0.1876 0.4420; 0.5015 0.4200 0.4436; 0.3325 0.0005 0.6880; 0.5007 0.2500 0.6935; 0.3315 0.1668 0.9426; 0.4971 0.4130 0.9412; 0.3345 0.5010 0.1936; 0.4842 0.7557 0.1898; 0.3330 0.6677 0.4442; 0.5174 0.9073 0.4418; 0.3331 0.4998 0.6923; 0.5009 0.7491 0.6942; 0.3301 0.6662 0.9409; 0.4967 0.9208 0.9419; 0.6703 0.9989 0.1909; 0.8352 0.2452 0.1934; 0.6652 0.1660 0.4425; 0.8339 0.4139 0.4435; 0.6668 0.0004 0.6938; 0.8332 0.2487 0.6920; 0.6668 0.1662 0.9433; 0.8362 0.4115 0.9414; 0.6680 0.4793 0.1904; 0.8523 0.7604 0.1915; 0.6696 0.6637 0.4387; 0.8333 0.9172 0.4436; 0.6673 0.4997 0.6937; 0.8330 0.7501 0.6929; 0.8361 0.9204 0.9408", "C": "0.3301 0.0031 0.2139; 0.6680 0.6658 0.9633"}}, "run_times": ["one phase's search with PET-MAD, and its r²SCAN+rVV10 relaxations in our DFT code, 6 runs (96 atoms): 335 to 1,472 s each on 8 vCPUs (Intel Xeon).", "one route's r²SCAN+rVV10 relaxations and elastic bands in our DFT code, with starts and steps from PET-MAD (96 atoms): 1,061 s on 8 vCPUs (Intel Xeon).", "r²SCAN+rVV10 single points in our DFT code, with a search for lower electronic states and Bader charges (96 atoms): 1,021 s on 8 vCPUs (Intel Xeon).", "the phases, bands and saddle relaxed again in r²SCAN, in our DFT code, with steps from PET-MAD (96 atoms): 302 s on 8 vCPUs (AMD EPYC).", "r²SCAN single points in our DFT code, with a search for lower electronic states (96 atoms): 253 s on 8 vCPUs (Intel Xeon).", "the phases, bands and saddle relaxed again in PBEsol, in our DFT code, with steps from PET-MAD (96 atoms): 480 s on 8 vCPUs (Intel Xeon).", "PBEsol single points in our DFT code, with a search for lower electronic states (96 atoms): 102 s on 8 vCPUs (Intel Xeon).", "the phases, bands and saddle relaxed again in LDA, in our DFT code, with steps from PET-MAD (96 atoms): 279 s on 8 vCPUs (Intel Xeon).", "LDA single points in our DFT code, with a search for lower electronic states (96 atoms): 65 s on 8 vCPUs (Intel Xeon).", "HSE06 single points in our DFT code, with a search for lower electronic states (96 atoms): 35 s on one H100."]}